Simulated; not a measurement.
{"formula": "GdTiSbO6", "space_group": "P312", "property": "Mössbauer parameters", "of": {"nucleus": "155Gd"}, "method": {"name": "r²SCAN", "program": "dft", "known_error": "In our tests its isomer shifts missed 17 measured ones by 0.02 mm/s on average, of a range of 0.7."}, "notes": ["The parameters are for atoms at rest. Velocities are for the γ ray of 86.5 keV. The coupling is eQVzz, for the ground level's tabulated quadrupole moment Q of +1270 mb (Stone, IAEA, INDC(NDS)-0833, 2021).", "The isomer shift is against a source in SmPd₃, from the density at the nucleus by a straight line that is fitted to the measured shifts of 17 sites. Thirteen of those sites are in closely related silicides, and none is in an oxide. In our tests on three metals, Vzz was 0.4 to 1.6 times the measured one.", "Spin–orbit coupling is left out, which can move the gradients at and beside Gd and Sb. In our tests it moved some heavy elements' by next to nothing, and Bi's in Bi₂Se₃ by over half.", "The gradients are those of the magnetic state, whose order, uneven filling of the orbitals or slight distortion can give a site a gradient or an asymmetry that the structure's symmetry forbids.", "The remaining notes are on the crystal's structure and ground state.", "In a wide-gap oxide of Ti, V, Nb, Ta, Mo or W, the gap in r²SCAN is typically 0 to 15% below the measured edge of absorption, by our tests.", "r²SCAN can choose the wrong magnetic order, or give one to a crystal that really has none."], "caution": "The crystal's structure or ground state is in some doubt; see the notes after the results.", "values": {"sites": {"Gd": {"isomer_shift_mm_per_s": 0.55, "quadrupole_coupling_mm_per_s": -1.89, "Vzz_1e21_V_per_m2": -4.3, "asymmetry": 0, "Vzz_axis": "along c"}}}, "structure": {"cell": {"a": 5.187, "c": 4.938}, "sites": [["Gd", "1a", 0, 0, 0], ["Ti", "1d", "1/3", "2/3", 0.5], ["Sb", "1f", "2/3", "1/3", 0.5], ["O", "6l", 0.0019, 0.366, 0.2811]], "relaxed_in": "r²SCAN", "starting_structure": "a calculated one, made by putting other elements into a structure from the Materials Project or the Crystallography Open Database and relaxing it with the learned potential PET-OMat"}, "ground_state": {"method": "r²SCAN", "program": "dft", "energy_above_hull_meV_per_atom": 15, "magnetic_order": "ferromagnetic", "kind_of_order_is_decided_in_this_method": false}, "notes_on_the_results": {"notes": ["No hyperfine field is given, since in our tests at Eu and Gd its contact part was 3 to 8 times the whole measured field.", "The remaining notes are on the crystal's structure and ground state.", "The magnetic order is undecided, since the lowest states are too close to rank with confidence."]}, "run_times": {"this_property": ["r²SCAN single point with electric field gradients (9 atoms, 8×8×8 k-mesh, spin-polarised): 2.6 min on 4 vCPUs (Intel Xeon)."]}}